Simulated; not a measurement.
{"formula": "ZrCu4Ag", "space_group": "F-43m", "property": "surface energy and work function", "of": {"face": "(1 1 1)", "terminations": ["3 Cu, with Ag at 1.50 Å beneath it as cut", "Zr, with Cu at 0.51 Å beneath it as cut"]}, "method": {"name": "r²SCAN on a slab", "program": "dft", "known_error": "In our r²SCAN tests, work functions were 0.2 eV too low on average and up to 0.7 (37 faces of 16 crystals), and five elements' mean surface energies within 21% of measurement; compounds' are untested."}, "notes": ["The surface stress is rough: in our test on one face of a metal, it went from 0.8 to 1.9 N/m with the mesh and the thickness.", "The cut breaks 28.8 Zr–Cu (2.88 Å), 14.4 Cu–Ag (2.87 Å), 14.4 Cu–Cu (2.46 Å) and 4.8 Zr–Ag (3.00 Å) bonds per nm², for the two new faces together.", "The slab's two sides differ, so its energy and stress are their means, and any pair of numbers is in the order of the terminations.", "The slab is bare and stoichiometric. A learned potential (PET-OMat) chose its cut and starting positions, from which r²SCAN relaxed it, with its middle held. A reconstruction may have been missed, and no other thickness was tried."], "values": {"mean_surface_energy_J_per_m2": 1.83, "work_function_eV": [4.23, 3.93], "mean_tensile_surface_stress_averaged_over_directions_N_per_m": 1.1, "outer_atoms_move_out_from_slab_middle_A": [{"Cu": -0.1}, {"Zr": -0.24}]}, "structure": {"cell": {"a": 6.935}, "sites": [["Zr", "4a", 0, 0, 0], ["Cu", "16e", 0.6244, 0.6244, 0.6244], ["Ag", "4c", 0.25, 0.25, 0.25]], "relaxed_in": "r²SCAN", "starting_structure": "a calculated one from the Materials Project", "slab": {"atoms": 24, "thickness_A": 16.0, "surface_cell": {"a": 4.9, "b": 4.9, "gamma": 120.0}}}, "ground_state": {"method": "r²SCAN", "program": "dft", "energy_above_hull_meV_per_atom": 0, "magnetic_order": "none"}, "notes_on_the_results": {"notes": ["Another cut of this face gives 1.76 J/m², as the mean of its two sides."]}, "run_times": {"this_property": ["The learned potential PET-OMat, first guess at the structure, which DFT may not use (6 atoms): 7 s on 4 vCPUs (Intel Xeon).", "The learned potential PET-OMat, screening and relaxations of candidate slabs, 3 runs (at most 112 atoms): from 35 s (1 face) to 2.0 min (7 faces) on 16 vCPUs, summing to 3.5 min.", "r²SCAN relaxation in a fixed cell (24 atoms, 64 k-points, cell with vacuum, 5 steps): 4 s on one H100 GPU.", "r²SCAN relaxation in a fixed cell, 5 runs (cell with vacuum): from 19 s (24 atoms, 64 k-points, 4 steps) to 2.3 min (60 atoms, 36 k-points, 5 steps) on 16 vCPUs (AMD EPYC), summing to 5.8 min.", "r²SCAN single point, 4 runs (cell with vacuum): from 20 s (24 atoms, 144 k-points) to 77 s (30 atoms, 96 k-points) on 16 vCPUs (AMD EPYC), summing to 3.9 min.", "r²SCAN single point, 5 runs: from 50 s (24 atoms, 144 k-points, cell with vacuum) to 4.5 min (6 atoms, 2,592 k-points) on 4 vCPUs, summing to 11 min.", "r²SCAN single point (60 atoms, 64 k-points, cell with vacuum): 7 s on one H100 GPU.", "Together these used 4.3 vCPU-hours and 11 s of an H100.", "These runs were for 6 cuts of its faces together."]}}